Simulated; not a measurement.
{"formula": "K3Pu3TeS8", "space_group": "R-3m", "property": "magnetic ground state among collinear orders", "method": {"name": "r²SCAN+rVV10", "program": "dft", "known_error": "On compounds of Ce, Yb and the actinides in our tests, it told rightly whether a magnet has a net moment or is an antiferromagnet in 29 of 41, and gave moments to 30 of 43 that have no magnetic order."}, "notes": ["The moments are spins alone, and a site's is that within a sphere whose radius is about 0.4 of its atom's shortest bond.", "A label such as S1 counts that element's sites, in the structure's order.", "The values with spin–orbit coupling rest on a further run, with no atom moved and the spins started along c. All the others leave it out. A small change in an actinide's spin doesn't show that the coupling matters little.", "A partly filled 5f shell has several states in r²SCAN, and a calculation can end in one that is up to 0.1 eV per atom above the lowest, with another gap and another ranking of the magnetic orders.", "The moments on plutonium are the spins alone, without the orbital moment, which opposes the spin and is usually as large or larger. The real moments on plutonium, and their order, may be quite different, or they may vanish. With five 5f electrons plutonium's real moment is about 1 μB at most, and with six it is zero, so a larger spin here doesn't mean a larger real moment.", "r²SCAN puts the filled 5f levels of plutonium too high and the empty ones too low, so the real gap may be much wider than r²SCAN's.", "With spin–orbit coupling a gap in r²SCAN+rVV10 is usually too narrow, so it needn't be nearer the real one than the gap without."], "caution": "Some of these results are doubtful; see the notes after them.", "values": {"magnetic_order": "ferromagnetic", "kind_of_order_is_decided_in_this_method": false, "net_moment_μB_per_formula_unit": 15.0, "magnetisation_T": 0.41, "site_moments_μB": {"Pu": 4.73, "Te": 0.04, "S1": -0.07, "S2": -0.05}, "with_spin_orbit": {"sizes_of_spin_moments_μB": {"Pu": 4.55}, "net_spin_moment_μB_per_formula_unit": 14.55}, "without_it_on_the_same_k_points": {"sizes_of_spin_moments_μB": {"Pu": 4.73}, "net_spin_moment_μB_per_formula_unit": 15.0}, "list_of_orders": [{"order": "parallel spins", "energy_meV_per_magnetic_atom": 0}, {"order": "spins opposed in none of the Pu–Pu pairs at 4.08 Å and all at 7.68 Å", "energy_meV_per_magnetic_atom": 0.0}, {"order": "spins opposed in 1/3 of the Pu–Pu pairs at 4.08 Å and 1/6 at 7.68 Å", "energy_meV_per_magnetic_atom": 13.6}, {"order": "spins opposed in 1/3 of the Pu–Pu pairs at 4.08 Å and 2/3 at 7.68 Å", "energy_meV_per_magnetic_atom": 13.7}]}, "structure": {"cell": {"a": 8.156, "c": 21.945}, "sites": [["K", "9d", 0.5, 0, 0.5], ["Pu", "9e", 0.5, 0, 0], ["Te", "3a", 0, 0, 0], ["S", "6c", 0, 0, 0.2646], ["S", "18h", 0.1601, 0.8399, 0.0661]], "relaxed_in": "r²SCAN+rVV10", "starting_structure": "a calculated one from the Alexandria database"}, "ground_state": {"method": "r²SCAN+rVV10", "program": "dft", "energy_above_hull_meV_per_atom": 43}, "notes_on_the_results": {"notes": ["By their coarse meshes of k-points, the list's energies can be several meV off.", "The magnetic order is undecided, since the lowest states are too close to rank with confidence. One of them has opposed spins and no net moment, and the values are for another. The pairs that Te bridges at over 140° are Pu–Te–Pu at 8.16 Å (180°).", "This is the lowest state found from seven collinear starts. The list's distances and energies, per Pu, are from rougher runs with fewer k-points, on the structure relaxed from parallel spins. With the full k-points, and relaxed only where that promised a gain, the best other state lies within 0.1 meV per Pu of it. The list leaves out further states, from +24 up."]}}